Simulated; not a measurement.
{"formula": "Ce3In", "space_group": "Pm-3m", "property": "Bader charges", "method": {"name": "r²SCAN, with Bader's analysis of the density", "program": "our DFT code", "known_error": "In our tests on over 100 crystals, our DFT code's and VASP's mean charges of an element differed by 0.01 e in the median, and by about 0.3 e at most, in perchlorates, where our DFT code's match a calculation with all the electrons."}, "notes": ["A Bader charge is not an oxidation state: in a salt it's usually smaller, and in an alloy it also counts how the atoms share the space.", "Our own script averages the atoms' charges, and gives any maximum of the density on a bond between two like atoms of a non-metal or metalloid to those atoms.", "Electrons between the atoms, as in an electride, count as an atom's unless the density has a maximum there.", "The remaining notes are on the crystal's structure and ground state.", "r²SCAN leaves the 4f electron of trivalent Ce at the Fermi level, which can make an insulator a metal. A partly filled 4f shell has several states in r²SCAN, and a calculation can end in one that is up to 0.1 eV per atom above the lowest.", "r²SCAN can give a metal moments that are too large, or that the real one lacks, and can choose the wrong order."], "structure": {"cell": {"a": 4.897}, "sites": [["Ce", "3c", 0, 0.5, 0.5], ["In", "1a", 0, 0, 0]], "relaxed_in": "r²SCAN", "starting_structure": "a calculated one from the Materials Project"}, "values": {"mean_charges_e": {"Ce": 0.55, "In": -1.64}, "mean_basin_volumes_Å3": {"Ce": 27.1, "In": 35.9}}, "ground_state": {"method": "r²SCAN", "program": "our DFT code", "energy_above_hull_meV_per_atom": 0, "magnetic_order": "ferromagnetic"}, "run_times": {"this_property": ["Our DFT code, r²SCAN single point with Bader charges (4 atoms, 2,048 k-points, spin-polarised): 36 s on 4 vCPUs (AMD EPYC)."]}}